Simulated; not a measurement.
{"formula": "Ni2RuIrAl4", "space_group": "R-3m", "property": "optical response and colour of a metal", "method": {"name": "r²SCAN", "program": "dft", "known_error": "In our tests on 21 metals, its reflectance near 633 nm missed the measured one by 4 percentage points in the median, but by 19 to 28 in copper, TiN and AuAl₂, and in an earlier test by 38 in VN."}, "notes": ["The spectrum is that of independent particles, without local fields or spin–orbit coupling. The free electrons' damping isn't calculated, but taken as 0.1 eV. The transitions between bands are smeared by 0.1 eV, and their lifetimes, which would smooth peaks and dips, are left out.", "A reflectance is a flat surface's at normal incidence, and the colour is that of its mirror reflection in daylight. They and ε are means over polarisations. The film is free-standing and has that mean ε, and the sunlight is AM1.5G. The sphere is far smaller than the wavelength, and a value for a range is a mean over photon energy.", "These are the figures of the magnetic order that is given, and can change much with that order. The plasma energy and colour can be far off if the moments are false.", "The lowest plasmon is taken as the first energy at which ε₁ rises through zero with an ε₂ under 2, or under 5 if that zero is sharp. The strongest peak of energy loss can lie far higher. Over 8 eV ε₁ often grazes zero, so the plasmon can be many eV wide, and another zero could have counted. Its energy hasn't been tested against measurement."], "caution": "The crystal's structure or ground state is in some doubt; see the notes after the results.", "values": {"unscreened_plasma_energy_of_free_electrons_eV": 5.57, "least_unscreened_plasma_energy_over_polarisations_eV": 5.42, "polarisation_of_plasmon_and_onset": "none, as they are those of the mean ε", "lowest_plasmon_eV": 20.56, "interband_onset_eV": null, "reflectance_percent": {"450 nm": 40, "550 nm": 48, "633 nm": 51, "650 nm": 51}, "permittivity_at_633_nm": {"ε1": -2.3, "ε2": 13}, "interband_ε2": {"0.5 eV": 44, "0.75 eV": 31, "1 eV": 21, "1.25 eV": 17, "1.5 eV": 15, "2 eV": 13, "3 eV": 10, "5 eV": 5.5}, "plasmonic_quality_−ε1/ε2_at_633_nm": 0.18, "colour_CIELAB": {"L*": 75, "a*": 0, "b*": 8, "C*": 8}, "sunlight_absorbed_by_an_opaque_piece_percent": 41, "daylight_through_a_10_nm_film_percent": 35, "width_of_hyperbolic_range_eV": 0.0, "absorption_of_a_small_sphere_in_water_um2_per_um3": {"400 to 700 nm": 21, "700 to 1350 nm": 7.1}, "mean_interband_ε2_from_800_to_2500_nm": 24}, "structure": {"cell": {"a": 4.151, "c": 20.357}, "sites": [["Ni", "6c", 0, 0, 0.2498], ["Ru", "3a", 0, 0, 0], ["Ir", "3b", 0, 0, 0.5], ["Al", "6c", 0, 0, 0.124], ["Al", "6c", 0, 0, 0.3742]], "relaxed_in": "r²SCAN", "starting_structure": "a calculated one from the Alexandria database"}, "ground_state": {"method": "r²SCAN", "program": "dft", "energy_above_hull_meV_per_atom": 58, "magnetic_order": "ferromagnetic", "kind_of_order_is_decided_in_this_method": false}, "notes_on_the_results": {"notes": ["The free electrons' plasma energy is 5.57 eV (5.6 across c and 5.4 along c). The mean ε₁ first rises through zero at 2.54 eV, but with an ε₂ of 10 that is too damped to count as a plasmon. The lowest zero that is sharp, or has little loss, is the plasmon at 20.56 eV.", "The mean ε₂ of the transitions between bands is already over 1 at 0.3 eV, the lowest energy that is looked at, so no onset is given. A clear window, in which it stays under 1 just above the plasmon, is looked for only where the plasmon lies under 5 eV.", "Between 0.5 and 5 eV, a small sphere of it in water absorbs with its most prominent peak at 4.24 eV, where its cross-section for each volume is 51 μm² per μm³ and ε is 0.50 + 6.4i. The sphere's plasmon needs ε₁ near −3.5 and a small ε₂.", "From 2.49 eV to 2.61 eV, ε₁ is negative for one polarisation and positive for another. But to count as hyperbolic it has to be larger in size than ε₂ in both, and no such range is 0.05 eV wide. Within that stretch it comes nearest at 2.56 eV, where ε is 0.62 + 10i across c and −0.64 + 9.4i along c.", "The remaining notes are on the crystal's structure and ground state.", "The magnetic order is undecided, since the lowest states are too close to rank with confidence. DFT often gives a metal weak moments that the real one lacks, so this one's may not be real."]}, "run_times": {"this_property": ["r²SCAN single point with independent-particle optics (8 atoms, 864 k-points, 95 bands, k·p interpolation between the k-points, spin-polarised): 2.1 min on 4 vCPUs (AMD EPYC)."]}}